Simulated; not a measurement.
{"formula": "Rb2H2P2O6·2H2O", "space_group": "P2_1/c", "property": "refractive index and optical absorption", "method": {"name": "r²SCAN by independent particles, moved to HSE06's gap, without excitons, local fields, phonons or spin–orbit coupling", "program": "dft", "known_error": "In our tests on 54 crystals with direct gaps over 1.2 eV, it missed the refractive index measured below the gap by 3% on average, while Abbe numbers were about a quarter too high, and absorption near the edge was often only half the measured."}, "notes": ["The onsets share the error of HSE06's gap. In our tests on 19 crystals other than halides to which it gave over 6 eV, HSE06 missed the measured gap, mostly an edge of absorption, by 0.65 eV on average, and was usually too narrow.", "The remaining notes are on the crystal's structure and ground state.", "The gap in r²SCAN is typically 20 to 30% too narrow, by our tests."], "structure": {"cell": {"a": 14.807, "b": 9.102, "c": 6.838, "beta": 98.93}, "sites": [["Rb", "4e", 0.1331, 0.1545, 0.1161], ["Rb", "4e", 0.3192, 0.6155, 0.9111], ["H", "4e", 0.0754, 0.6856, 0.7917], ["H", "4e", 0.2056, 0.5568, 0.373], ["H", "4e", 0.3086, 0.5377, 0.4305], ["H", "4e", 0.3272, 0.1744, 0.5751], ["H", "4e", 0.3257, 0.2145, 0.9041], ["H", "4e", 0.4961, 0.1639, 0.3048], ["P", "4e", 0.0582, 0.5672, 0.0652], ["P", "4e", 0.4887, 0.0489, 0.8517], ["O", "4e", 0.0196, 0.7043, 0.1471], ["O", "4e", 0.1087, 0.6074, 0.8819], ["O", "4e", 0.1224, 0.0266, 0.7052], ["O", "4e", 0.2566, 0.5859, 0.4754], ["O", "4e", 0.2881, 0.2126, 0.4582], ["O", "4e", 0.3863, 0.0622, 0.7855], ["O", "4e", 0.4567, 0.6895, 0.6455], ["O", "4e", 0.4658, 0.0635, 0.2798]], "relaxed_in": "r²SCAN", "starting_structure": "a calculated one from the Materials Project"}, "values": {"refractive_index_at_long_wavelengths": 1.54, "electronic_permittivity": 2.38, "refractive_index_at_589_nm": 1.55, "refractive_index_at_589_nm_by_polarisation": {"at 32° from c": 1.54, "along b": 1.56, "at 41° from a": 1.56}, "birefringence_at_long_wavelengths": 0.028, "birefringence_at_589_nm": 0.03, "abbe_number": 65, "onset_of_direct_absorption_at_1_per_μm_eV": 6.97, "onset_above_band_gap_eV": 0.29, "onset_of_direct_absorption_at_10_per_μm_eV": 7.5, "direct_absorption_at_589_nm_per_μm": 0, "efficiency_of_an_ideal_solar_cell_0.5_μm_thick_by_direct_absorption_percent": 0.0}, "ground_state": {"method": "r²SCAN", "program": "dft", "energy_above_hull_meV_per_atom": 56, "magnetic_order": "none"}, "notes_on_the_results": {"notes": ["Every transition is moved up by 0.93 eV, which makes the least direct gap 6.68 eV, as in HSE06. That is also its band gap.", "The transition across r²SCAN's least direct gap, at Γ, is forbidden or nearly so: its Kane energy 2|p|²/m is under 0.01 eV. The first transition at that point whose mean Kane energy is 1 eV or more lies 0.66 eV higher.", "Some polarisation reaches 1 per μm at 6.94 eV, and at 7.09 eV all of them do, a spread of 0.15 eV. The first polarisation lies at 42° from c and the last at 33° from a, 90° apart.", "Up to 14 eV, the mean ε₂, smoothed by 0.1 eV, has peaks of 1.9 at 9.1 eV and 2.1 at 11.1 eV."]}, "run_times": {"this_property": ["HSE06 single point with band energies (72 atoms, 6 k-points, bands at 7 k-points): 43 s on 32 vCPUs (AMD EPYC).", "r²SCAN single point with independent-particle optics (72 atoms, 24 k-points, 12-point k-mesh for the optics, 378 bands, k·p interpolation between the k-points): 68 s on 16 vCPUs (AMD EPYC).", "r²SCAN single point with independent-particle optics (72 atoms, 24 k-points, 1 k-point for the optics, 140 empty bands): 38 s on 16 vCPUs (AMD EPYC).", "Together these used 51 vCPU-minutes."]}}